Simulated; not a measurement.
{"formula": "HoRh2", "space_group": "Fd-3m", "property": "relaxed structure and ground state", "method": {"name": "BEEF-vdW", "program": "VASP 6.6.1", "in_general": "The crystal is relaxed with density functional theory in VASP, a plane-wave PAW code, using BEEF-vdW, a nonlocal van der Waals functional that was trained on molecules, solids and surfaces, with spin. DFT starts from a learned potential's guess (PET-MAD or PET-OMat) where that lies near the starting structure, and from the starting structure too where the guess goes far. A few collinear magnetic orders are tried wherever a moment survives, and the relaxation keeps the starting symmetry unless such an order lowers it. All this is at 0 K, for perfectly ordered crystals, without zero-point energy, spin–orbit coupling or a Hubbard U. VASP gives the energies, forces and stresses, and our own optimiser moves the atoms and the cell, with the stress corrected for the finite cutoff.", "caveats": ["Holding 4f in the core can leave false steps in formation energy against La and Lu, which keep it in the valence. We haven't measured them in BEEF-vdW. A frozen 4f shell overstates the lanthanides' contraction. In our r²SCAN tests against measured cells, insulators' volumes were typically 2% too large with Pr or Nd and 1 to 2% too small with Dy to Tm, against 0.5% too large with Y, La or Lu.", "Our PAW files hold the 4f electrons of Ho in the core, as those of a trivalent ion, so its 4f moments and levels are left out unless a method treats that shell by name."]}, "notes": ["Ho is calculated as trivalent, with its 4f electrons held in the core, so their moment and levels are left out.", "Holding 4f in the core can leave false steps in formation energy against La and Lu, which keep it in the valence. We haven't measured them in BEEF-vdW. A frozen 4f shell overstates the lanthanides' contraction. In our r²SCAN tests against measured cells, insulators' volumes were typically 2% too large with Pr or Nd and 1 to 2% too small with Dy to Tm, against 0.5% too large with Y, La or Lu."], "structure": {"origin_choice": 2, "cell": {"a": 7.553}, "sites": [["Ho", "8a", 0.125, 0.125, 0.125], ["Rh", "16d", 0.5, 0.5, 0.5]], "relaxed_in": "BEEF-vdW", "starting_structure": "a measured one from the Crystallography Open Database", "before_relaxation": {"space_group": "Fd-3m", "origin_choice": 2, "cell": {"a": 7.425}, "sites": [["Ho", "8a", 0.125, 0.125, 0.125], ["Rh", "16d", 0.5, 0.5, 0.5]]}}, "values": {"volume_Å3_per_atom": 17.95, "density_g_per_cm3": 11.43, "formation_energy_eV_per_atom": -0.76, "band_gap_eV": 0.0, "magnetic_order_without_4f_moments": "none"}, "measured": ["Measured at an unlisted temperature: a = 7.425 Å (Loebich and Raub, Journal of the Less-Common Metals 46, 1, 1976; COD 1522391). The relaxed volume is 5.3% larger."], "notes_on_the_results": {"notes": ["Relaxed HoRh₂: space group Fd-3m, 6 atoms in the primitive cell, 17.95 Å³ per atom, 11.43 g/cm³", "Neighbours: Ho has 12 Rh at 3.13 Å and 4 Ho at 3.27 Å. Rh has 6 Rh at 2.67 Å and 6 Ho at 3.13 Å [icosahedron].", "Formation energy: −0.760 eV per atom, from hcp Ho (space group P6_3/mmc) and fcc Rh (space group Fm-3m).", "Magnetism: no moments. No lower state came from starting with parallel spins. Ho's 4f moment is left out, since its 4f electrons are held in the core.", "Band gap (BEEF-vdW): none, so it is a metal. The density of states at the Fermi level, averaged over about 0.1 eV, is 0.54 per eV per atom."]}, "run_times": {"this_calculation": ["VASP, BEEF-vdW single point, 4 runs (6 atoms): from 18 s (6×6×6 k-mesh, light settings) to 57 s (432 k-points) on 16 vCPUs, summing to 2.8 min.", "The learned potential PET-OMat, finite-difference Hessian to precondition DFT's relaxation (6 atoms): 8 s on 4 vCPUs (Intel Xeon).", "VASP, BEEF-vdW relaxation (6 atoms, 6×6×6 k-mesh, 3 steps): 1.8 min on 16 vCPUs (AMD EPYC).", "VASP, BEEF-vdW single point with band energies (6 atoms, 432 k-points, bands at 45 k-points): 46 s on 16 vCPUs (AMD EPYC).", "Together these used 86 vCPU-minutes."]}}